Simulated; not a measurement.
{"formula": "AlTe", "space_group": "P6_3/mmc", "property": "Seebeck coefficient against doping and temperature", "of": {"carriers": "holes"}, "method": {"name": "Boltzmann equation at a constant relaxation time, on r²SCAN's bands with spin–orbit coupling and without rVV10", "program": "The DFT code and BoltzTraP2 26.3.1", "known_error": "In our only tests with gaps over 1 eV in r²SCAN, on three oxides and TiCoSb, whose gaps reach 2.2 eV, it fell short of all 14 measured coefficients, typically by a third. Our checks add no k-points between the lines that a note describes, so a value can occasionally be off by several times what they show, above all where many bands cross near an edge, as in a supercell."}, "notes": ["Each mass is that of one parabolic band with as many holes and the same conductivity or Seebeck coefficient. Those are of the holes alone, and count the undoped crystal's own among them.", "The values without an axis are for grains of all orientations side by side.", "While one sign of carrier conducts, the coefficient depends on how the relaxation time changes with energy, and not on its length. The second set of values has scattering in proportion to the density of states, which in doped crystals missed measurements by more, nearly always falling short, and sometimes had the wrong sign.", "The highest power factor is sought among the dopings of 10¹⁷ to 10²¹ per cm³ that give the coefficient the carriers' own sign, and leave the Fermi level within 0.5 eV of the gap.", "Doping only moves the Fermi level in the static crystal's bands, which is crude at 10²¹ per cm³. Phonon drag and polarons are left out, and whether the crystal can be so doped or so heated isn't calculated.", "The remaining notes are on the crystal's structure and ground state.", "Without spin–orbit coupling, a narrow gap in r²SCAN+rVV10 of a compound of Sb, Te, Hg or Tl can be too wide as well as too narrow."], "caution": "Some of these results are doubtful; see the notes after them.", "structure": {"cell": {"a": 4.08, "c": 17.404}, "sites": [["Al", "4f", "1/3", "2/3", 0.1764], ["Te", "4f", "1/3", "2/3", 0.6035]], "relaxed_in": "r²SCAN+rVV10", "starting_structure": "a calculated one, made by putting other elements into a structure from the Materials Project or the Crystallography Open Database and relaxing it with the learned potential PET-OMat"}, "values": {"net_doping_per_cm3": [1e+18, 1e+19, 1e+20, 1e+21], "seebeck_coefficient_microvolt_per_K": {"300 K": [420, 229, 81, null], "600 K": [515, 319, 142, null], "900 K": [543, 372, 186, 50]}, "seebeck_coefficient_with_scattering_by_density_of_states_microvolt_per_K": {"300 K": [369, 180, 50, null], "600 K": [460, 266, 98, null], "900 K": [507, 318, 137, null]}, "seebeck_coefficient_by_axis_microvolt_per_K": {"a": {"300 K": [424, 234, 87, null], "600 K": [526, 331, 155, null], "900 K": [514, 390, 205, 72]}, "c": {"300 K": [419, 227, 79, null], "600 K": [511, 315, 137, null], "900 K": [554, 366, 179, null]}}, "conductivity_over_relaxation_time_1e18_per_ohm_m_s": {"300 K": [0.07, 0.69, 6.2, null], "600 K": [0.064, 0.63, 5.9, null], "900 K": [0.061, 0.59, 5.6, null]}, "conductivity_over_relaxation_time_by_axis_1e18_per_ohm_m_s": {"a": {"300 K": [0.025, 0.24, 2.3, null], "600 K": [0.024, 0.24, 2.3, null], "900 K": [0.025, 0.23, 2.3, 23]}, "c": {"300 K": [0.16, 1.6, 14, null], "600 K": [0.14, 1.4, 13, null], "900 K": [0.13, 1.3, 12, null]}}, "undoped_seebeck_coefficient_microvolt_per_K": {"600 K": -28, "900 K": -41}, "undoped_seebeck_coefficient_with_scattering_by_density_of_states_microvolt_per_K": {"600 K": 549, "900 K": 387}, "undoped_seebeck_coefficient_by_axis_microvolt_per_K": {"a": {"600 K": -600, "900 K": -439}, "c": {"600 K": 536, "900 K": 383}}, "undoped_conductivity_over_relaxation_time_1e18_per_ohm_m_s": {"600 K": 0.00027, "900 K": 0.015}, "undoped_conductivity_over_relaxation_time_by_axis_1e18_per_ohm_m_s": {"a": {"600 K": 0.0002, "900 K": 0.012}, "c": {"600 K": 0.0004, "900 K": 0.022}}, "undoped_carriers_of_each_sign_per_cm3": {"600 K": 2100000000000000.0, "900 K": 1.3e+17}, "fermi_level_below_the_valence_band_top_eV": {"300 K": [-0.06, 0.01, 0.12, null], "600 K": [-0.18, -0.06, 0.1, null], "900 K": [-0.32, -0.14, 0.07, 0.49]}, "conductivity_mass_in_electron_masses": {"300 K": [0.4, 0.41, 0.46, null], "600 K": [0.44, 0.45, 0.48, null], "900 K": [0.48, 0.48, 0.51, null]}, "seebeck_mass_in_electron_masses": {"300 K": [0.56, 0.57, 0.61, null], "600 K": [0.59, 0.59, 0.61, null], "900 K": [0.6, 0.6, 0.61, 0.56]}, "highest_power_factor_over_relaxation_time_1e10_W_per_m_K2_s": {"300 K": null, "600 K": 12, "900 K": null}, "doping_at_that_power_factor_per_cm3": {"300 K": null, "600 K": 1e+20, "900 K": null}, "seebeck_coefficient_at_that_power_factor_microvolt_per_K": {"300 K": null, "600 K": 142, "900 K": null}, "gap_of_these_bands_eV": 1.05}, "ground_state": {"method": "r²SCAN+rVV10", "program": "dft", "energy_above_hull_meV_per_atom": 2, "magnetic_order": "none"}, "notes_on_the_results": {"notes": ["The undoped crystal's own electrons and holes change the coefficient by 10 μV/K or more up to 10¹⁸ per cm³ at 900 K, and the second set's often at heavier doping and lower temperature too. Those values hang on the gap, and on giving electrons and holes the same relaxation time. r²SCAN usually makes a gap too narrow. HSE06 gives these bands a gap of 1.38 eV.", "The bands have a gap of 1.05 eV, against a gap of 1.13 eV without spin–orbit coupling.", "The sums count the calculated bands' states within 1.2 eV of the band edges, with BoltzTraP2's limit on the Fermi function's argument (fd._FD_XMAX) set to 60. For the second set, our script finds the mean squared velocity at each energy in bins of 0.005 meV, on up to eight randomly shifted k-meshes.", "BoltzTraP2 interpolated the bands from 191 k-points that symmetry leaves distinct, and misses further points near the edges by about 1 meV. The crystal's lattice planes lie up to 17.4 Å apart, so each k-point near a band edge was put on a line of 12 across the zone, at right angles to those planes. As a check, the sums were repeated with lines of half as many, and with a Fourier series that is smoother from one line to the next, each time with other random shifts. That changes the given tables of Seebeck coefficients and conductivities by 5% or less, with a coefficient's size taken as at least 86 μV/K and at most 500. Any that it changes by over 5%, or doesn't give, is null, as is an axis's coefficient wherever its conductivity is. So is any mass or power factor that rests on one, or itself changes by over 10%, or whose best doping isn't settled.", "The undoped values hang on the gap, and the coefficient above all on the assumption that electrons and holes have the same relaxation time. At 600 and 900 K the two sets disagree even in its sign, so the bands alone don't settle it. At 600 K they hold only for a perfect crystal, since a real one's defects can outnumber so few carriers. At 300 K so few carriers cross the gap that they aren't given.", "A Seebeck coefficient is also null where the Fermi level would lie over 0.5 eV beyond the gap, which wasn't calculated."]}, "run_times": {"this_property": ["r²SCAN single point, 2 runs (8 atoms): 7 s (72 k-points) and 9 s (243 k-points) on 4 vCPUs (AMD EPYC).", "r²SCAN single point with band energies, 3 runs (8 atoms, 72 k-points): from 7 s (bands at 8 k-points) to 11 s (bands at 47 k-points) on 4 vCPUs (AMD EPYC), summing to 26 s.", "r²SCAN+SOC single point with band energies, 3 runs (8 atoms, 72 k-points): from 8 s (bands at 24 k-points) to 18 s (bands at 81 k-points) on 16 vCPUs (AMD EPYC), summing to 34 s.", "r²SCAN+SOC single point with band energies (8 atoms, 72 k-points, bands at 119 k-points): 2.0 min on 4 vCPUs (Intel Xeon).", "BoltzTraP2, band interpolation and Boltzmann transport, 3 runs (8 atoms, 10 bands): from 11 s to 13 s (both of those: 191 irreducible k-points) on 4 vCPUs (AMD EPYC), summing to 36 s.", "Together these used 22 vCPU-minutes."]}}